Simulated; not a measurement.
{"formula": "TaMnIr2", "space_group": "I4/mmm", "property": "magnetic ground state among collinear orders", "method": {"name": "r²SCAN", "program": "dft", "known_error": "On metals of V to Ni other than oxides and halides in our tests, it told rightly whether a magnet has a net moment or is an antiferromagnet in 82 of 96, made strong magnets' net moments 14% too large on average, and gave moments to 13 of 22 that have no magnetic order. Its competing phases and elements may have used any of our builds. Put on one zero, their energies agreed within 0.13 meV per atom in nine of ten, but about one magnetic run in fifty ended in another state."}, "notes": ["The moments are spins alone, and a site's is that within a sphere whose radius is about 0.4 of its atom's shortest bond.", "The values with spin–orbit coupling rest on a further run, with no atom moved and the spins started along c. All the others leave it out.", "Plain r²SCAN's moments in the antiferromagnetic metals that we tested were about right where the measured ones are large, but 1 to 2 μB too high where those are about 2 μB or less. Plain r²SCAN also gives moments, small or large, to many metals that have no magnetic order."], "caution": "Some of these results are doubtful; see the notes after them.", "structure": {"cell": {"a": 4.111, "c": 7.132}, "sites": [["Ta", "2a", 0, 0, 0], ["Mn", "2b", 0, 0, 0.5], ["Ir", "4d", 0, 0.5, 0.25]], "relaxed_in": "r²SCAN", "starting_structure": "a calculated one from the Alexandria database"}, "values": {"magnetic_order": "antiferromagnetic", "kind_of_order_is_decided_in_this_method": true, "net_moment_μB_per_formula_unit": 0.0, "site_moments_μB": {"Mn": [3.88, -3.88]}, "with_spin_orbit": {"sizes_of_spin_moments_μB": {"Mn": 3.87}}, "without_it_on_the_same_k_points": {"sizes_of_spin_moments_μB": {"Mn": 3.88}}, "list_of_orders": [{"order": "the ground state's order (spins opposed in all of the Mn–Mn pairs at 4.12 Å, half at 4.60 Å and all at 7.11 Å)", "energy_meV_per_magnetic_atom": -81}, {"order": "spins opposed in half of the Mn–Mn pairs at 4.12 Å, half at 4.60 Å and all at 7.11 Å", "energy_meV_per_magnetic_atom": -51}, {"order": "spins opposed in all of the Mn–Mn pairs at 4.12 Å, half at 4.60 Å and none at 7.11 Å", "energy_meV_per_magnetic_atom": -32}, {"order": "spins opposed in none of the Mn–Mn pairs at 4.12 Å, half at 4.60 Å and all at 7.11 Å", "energy_meV_per_magnetic_atom": -15.4}, {"order": "parallel spins", "energy_meV_per_magnetic_atom": 0}]}, "ground_state": {"method": "r²SCAN", "program": "dft", "energy_above_hull_meV_per_atom": 0}, "notes_on_the_results": {"notes": ["By their coarse meshes of k-points, the list's energies can be several meV off.", "Spins are opposed in all of the Mn–Mn pairs at 4.11 Å and in half at 4.60 Å. The spins form (111) layers 1.3 Å apart, two up and two down.", "This is the lowest state found from seven collinear starts. The list's distances and energies, per Mn, are from rougher runs with fewer k-points, on the structure relaxed from parallel spins. With the two compared states relaxed and with the full k-points, this state lies 86 meV per Mn below parallel spins. The list leaves out further states, from −13.9 up."]}}